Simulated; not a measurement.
{"formula": "La2NpO6", "space_group": "C2/m", "property": "band gap", "method": {"name": "HSE06, without phonons or spin–orbit coupling", "program": "dft", "known_error": "We have no test on such magnets, and in our tests on four magnetic dioxides of actinides HSE06 missed the measured gap by 0.3 eV on average."}, "notes": ["The least direct gap is taken within one spin.", "HSE06's band edges were sought on its k-mesh, at points where the ground state's bands lie at or near their edges, and where its own levels pointed to a narrower gap. So a place that symmetry doesn't fix is usually taken from those bands, and is only rough.", "Spin–orbit coupling, which is left out, splits a partly filled f shell, and may change this gap markedly.", "Coordinates of k are in the reciprocal axes of the conventional cell.", "The remaining notes are on the crystal's structure and ground state.", "The crystal lies 26 meV per atom above another structure of this formula, one built by analogy with a form of La₂MoO₆, in space group Cc.", "A partly filled 5f shell has several states in r²SCAN, and a calculation can end in one that is up to 0.1 eV per atom above the lowest, with another gap and another ranking of the magnetic orders. An order of the 5f electrons can distort a crystal far more here than it really does: in our tests it strained a cubic one by 3.5%.", "The ground state's moments on neptunium are the spins alone, without the orbital moments that spin–orbit coupling brings. The real moments on neptunium, and their order, may be quite different, or they may vanish.", "r²SCAN puts the filled 5f levels of neptunium too high and the empty ones too low, so the real gap may be much wider than r²SCAN's, as it was by 1.5 to 2 eV in our tests of three dioxides.", "r²SCAN can choose the wrong magnetic order, or give one to a crystal that really has none."], "caution": "The crystal's structure or ground state is in some doubt; see the notes after the results.", "values": {"band_gap_eV": 2.13, "gap_type": "indirect", "valence_top_at": "near k = (0.25, 0, −0.25)", "conduction_bottom_at": "zone-boundary point k = (0.5, 0.5, −0.5)", "least_direct_gap_eV": 2.43, "least_direct_gap_at": "near k = (0.57, 0, 0.06)", "band_gap_with_spin_orbit_eV": null}, "structure": {"cell": {"a": 6.657, "b": 4.109, "c": 9.482, "beta": 90.72}, "sites": [["La", "4i", 0.3298, 0, 0.3356], ["Np", "2a", 0, 0, 0], ["O", "4i", 0.0097, 0, 0.7967], ["O", "4i", 0.3248, 0, 0.0527], ["O", "4i", 0.3296, 0, 0.5949]], "relaxed_in": "r²SCAN", "starting_structure": "a calculated one, made by putting other elements into a structure from the Materials Project or the Crystallography Open Database and relaxing it with the learned potential PET-OMat"}, "ground_state": {"method": "r²SCAN", "program": "dft", "energy_above_hull_meV_per_atom": 26, "band_gap_eV": 0.55, "band_gap_with_spin_orbit_eV": 0.43, "magnetic_order": "ferromagnetic", "kind_of_order_is_decided_in_this_method": false}, "notes_on_the_results": {"notes": ["Both edges belong to the majority spin.", "HSE06 with spin–orbit coupling isn't set up here for magnets. The change that the coupling makes in r²SCAN would leave a gap of 2.01 eV, but what it does to this partly filled shell there needn't hold in HSE06.", "The remaining notes are on the crystal's structure and ground state.", "The crystal's relaxation began in space group P-3m1 with 9 atoms in the primitive cell, and didn't keep that symmetry.", "The magnetic order is undecided, since the lowest states are too close to rank with confidence."]}, "run_times": {"this_property": ["HSE06 single point with band energies, 2 runs (9 atoms, 64 k-points, bands at 7 k-points, spin-polarised): 1.9 to 3.5 min each on 16 vCPUs (AMD EPYC).", "PBEsol+U single point, 2 runs (9 atoms, 30 k-points, spin-polarised): 9 to 10 s each on 4 vCPUs.", "PBEsol+U search for the lowest filling of the orbitals (9 atoms, 30 k-points, spin-polarised, light settings): 18 s on 4 vCPUs (AMD EPYC 9R45).", "Together these used 89 vCPU-minutes."]}}